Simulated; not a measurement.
{"formula": "HgBeTe2", "space_group": "Pna2_1", "property": "refractive index and optical absorption", "method": {"name": "r²SCAN with spin–orbit coupling, by independent particles, with the shift that would give HSE06's gap without the coupling, and without excitons, local fields or phonons", "program": "dft", "known_error": "In our tests it missed 15 measured gaps of compounds of Tl, Pb or Bi by 0.4 eV on average, mostly too low, and eight refractive indices were 4% too high."}, "notes": ["Each transition is smeared by 0.1 eV, which limits how well an onset is placed.", "The onsets share the error of HSE06's gap. In our tests on 150 semiconductors to which it gave 1 to 4 eV, HSE06 missed the measured gap by 0.3 eV on average, and was up to about 1 eV too narrow in ionic ones.", "The remaining notes are on the crystal's structure and ground state.", "The gap in r²SCAN+rVV10 is typically 20 to 30% too narrow, by our tests.", "With spin–orbit coupling a gap in r²SCAN+rVV10 is usually too narrow, so it needn't be nearer the real one than the gap without."], "caution": "Some of these results are doubtful; see the notes after them.", "structure": {"cell": {"a": 7.326, "b": 8.576, "c": 7.052}, "sites": [["Hg", "4a", 0.0863, 0.1244, 0], ["Be", "4a", 0.0735, 0.6259, 0.0058], ["Te", "4a", 0.0599, 0.6013, 0.6588], ["Te", "4a", 0.1067, 0.1481, 0.6034]], "relaxed_in": "r²SCAN+rVV10", "starting_structure": "a calculated one from the Alexandria database"}, "values": {"refractive_index_at_long_wavelengths": 2.96, "electronic_permittivity": 8.76, "refractive_index_at_589_nm": 3.47, "refractive_index_at_589_nm_by_polarisation": {"along a": 3.33, "along b": 3.55, "along c": 3.51}, "birefringence_at_long_wavelengths": 0.125, "birefringence_at_589_nm": 0.217, "abbe_number": null, "onset_of_direct_absorption_at_1_per_μm_eV": 1.85, "onset_above_band_gap_eV": 0.25, "onset_of_direct_absorption_at_10_per_μm_eV": 2.57, "direct_absorption_at_589_nm_per_μm": 3.2, "efficiency_of_an_ideal_solar_cell_0.5_μm_thick_by_direct_absorption_percent": 24.1}, "ground_state": {"method": "r²SCAN+rVV10", "program": "dft", "energy_above_hull_meV_per_atom": 14, "magnetic_order": "none"}, "notes_on_the_results": {"notes": ["Every transition is moved up by 0.43 eV, which without the coupling would make the least direct gap 1.89 eV, as in HSE06. The coupling narrows r²SCAN's least direct gap by 0.29 eV, to 1.17 eV, which the shift makes 1.61 eV. It narrows r²SCAN's band gap by 0.29 eV, and the same change turns the 1.89 eV in HSE06 into 1.61 eV.", "The polarisations' onsets lie close together: their spread, from where one reaches 1 per μm to where all do, is 0.04 eV.", "Up to 9 eV, the mean ε₂, smoothed, has peaks of 13 at 3.4 eV and 11 at 5.8 eV.", "Light of 589 nm lies above the direct gap, so the index there is the real part of a complex one, which we haven't tested and which can change fast with the wavelength. The mean index rises by 0.4294 from 656 to 486 nm, for an Abbe number of 5.7, which doesn't count, since the crystal absorbs at or near those wavelengths.", "Sunlight (AM1.5G) offers 25.3 mA/cm² above the band gap of 1.61 eV, of which a film 500 nm thick on a mirror, with no reflection at its front, absorbs 20.2. With only the radiative loss of a perfect absorber with that gap, a film's efficiency would be 24.1%.", "Without the coupling, by the same functional and shift, absorption would reach 1 per μm at 2.09 eV, which is 0.20 eV above its band gap of 1.89 eV; at 589 nm the absorption would be 1.4 per μm and the index 3.49; a film's efficiency would be 20.5%."]}, "run_times": {"this_property": ["r²SCAN single point, 2 runs (16 atoms): 15 s (24 k-points) and 48 s (96 k-points) on 4 vCPUs (AMD EPYC).", "r²SCAN single point with band energies (16 atoms, 24 k-points, bands at 54 k-points): 21 s on 16 vCPUs (AMD EPYC).", "r²SCAN single point with band energies, 3 runs (16 atoms, 24 k-points): from 20 s (bands at 6 k-points) to 32 s (bands at 14 k-points) on 4 vCPUs (AMD EPYC), summing to 78 s.", "HSE06 single point with band energies (16 atoms, 36 k-points, bands at 4 k-points): 89 s on 16 vCPUs (AMD EPYC).", "r²SCAN+SOC single point with band energies (16 atoms, 24 k-points, with a search for the band edges over many further k-points): 37 s on 16 vCPUs (AMD EPYC).", "r²SCAN+SOC single point with independent-particle optics (16 atoms, 36 k-points, 972-point k-mesh for the optics, 158 empty bands): 34 min on 32 vCPUs (AMD EPYC).", "r²SCAN single point with independent-particle optics (16 atoms, 36 k-points, 972-point k-mesh for the optics, 79 empty bands): 5.5 min on 16 vCPUs (AMD EPYC).", "r²SCAN single point with independent-particle optics (16 atoms, 36 k-points, 79 empty bands): 12 min on 4 vCPUs (AMD EPYC).", "Together these used 21 vCPU-hours."]}}